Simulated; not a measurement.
{"property": "adsorption energy", "adsorbate": "Ta(NtBu)(NEt2)3", "adsorbate_name": "(tert-butylimido)tris(diethylamido)tantalum", "adsorbate_formula": "C16H39N4Ta", "surface": "bare Ru(0001)", "series": ["Adsorption of compounds of Ta on bare Ru(0001), changing the ligands", "Adsorption of Ta(NtBu)(NEt2)3 on the close-packed faces of bare metals, changing the metal", "Adsorption of Ta(NtBu)(NEt2)3 on the metals, nitrides and oxides that meet in selective deposition, changing the surface", "Adsorption of Ta(NtBu)(NEt2)3 on Ru(0001), changing how the surface is ended"], "definition": "The energy of the slab with one adsorbate, less those of the relaxed clean slab and the free adsorbate, so that a negative one means binding. It has no zero-point, thermal or spin–orbit term.", "method": "Plane-wave PAW DFT, with a dipole correction and Gaussian smearing of 0.2 eV, extrapolated to none. r²SCAN+rVV10 relaxed the slabs at a cutoff of 570 eV with a shifted 2×2 mesh, and their energies are single points with a shifted 3×3 mesh. rev-vdW-DF2 and vdW-DF2 each relaxed the lowest structure and its references again, with no search of its own (so a looser form may be lower in it) and with the slab scaled to its own lattice, at 510 eV (570 for vdW-DF2). The free adsorbate is in a box, at Γ with 0.01 eV of smearing, relaxed from a conformer that the learned potential OrbMol chose. The DFT code's cutoffs are the middle of a smooth edge, and its single points have its search for lower electronic states. The slab's runs have no spin.", "slab": "The slab was cut from the bulk crystal, with 4 atomic layers. The lowest 2 are held at the bulk's places. Its pattern was then repeated in a wider cell. Its cell has 100 Ru, and one adsorbate on one side, which is 0.63 per nm².", "search": "The learned potential PET-MAD with D3 and another learned potential proposed poses from 240 starts and 48 further moves. DFT took a few steps in 10 trials, and went on to relax 2. The search was for the whole molecule, and didn't look for its reactions, whose products may lie much lower. Starts were put in contact, so a barrier may lie between the gas and a structure here.", "known_errors": "Against 16 measured energies of NH₃ and small organic molecules on Cu, Ag, Au and Pt, r²SCAN+rVV10 failed our check. It missed them by 0.22 eV on average (31% of their mean), always binding too strongly, and changes between like cases by 0.22 eV (42%). The other methods' errors in the energies were 11% in rev-vdW-DF2, 34% in vdW-DF2 and 55% in RPBE (4 cases). None of those adsorbates had Ta. Against the RPA on its own structures, on Cu, Ru, Mo and TiN, r²SCAN+rVV10 bound molecules more strongly by 0.42 eV on average (44%, in 38 cases), and atoms and radicals by 0.45 eV (12%, in 17). rev-vdW-DF2 did so by 21% and 13%. In 70 random cases, two searches that were at least as thorough as this one differed by over 0.05 eV in five (by up to 1.2 eV, or about 50%), and in a sixth only one of them found a minimum with the molecule whole. So a lower structure is missed in a few per cent or more. In 25 cases, 1.3 to 2 times the area moved the energy by 0.02 eV on average (1%), and 0.19 at most. On ten metallic faces two more held layers moved CO's and O's energies by 0.06 eV on average (2%), and by 0.13 at most.", "adsorption_energy_eV": {"r²SCAN+rVV10": -3.57, "rev-vdW-DF2": -2.77, "vdW-DF2": -0.74}, "agreement": "The 3 functionals agree on the sign. They span 2.83 eV, or 79% of r²SCAN+rVV10's value.", "log10_of_the_desorption_rate_per_s": {"about": "Only an estimate, which takes the binding energy for the barrier. Its prefactor of 1e16 per second is assumed, and could be off by two or three powers of ten. Each 0.1 eV of error in the energy is about another, and r²SCAN+rVV10 mostly binds too strongly, so the true rate is probably higher, and may lie outside the range. A reaction may come first.", "150 °C": {"r²SCAN+rVV10": -27, "range_over_the_functionals": [-27, 7]}, "300 °C": {"r²SCAN+rVV10": -15, "range_over_the_functionals": [-15, 9]}}, "in_r²SCAN+rVV10": {"geometry": {"about": "A bond here is a distance within 0.4 Å of the sum of two covalent radii, or 0.3 Å with H.", "binding": "Its Ta is bonded to 1 Ru of the surface; 3 of its N are each bonded to 1 Ru of the surface; 2 of its H are each bonded to 1 Ru of the surface.", "bonds_to_the_surface": {"adsorbate Ta (which had bonds to 4 N) to surface Ru": {"ang": [2.49], "bond_index_ICOBI": [0.95]}, "adsorbate N (which had bonds to 1 C and 1 Ta) to surface Ru": {"ang": [2.11], "bond_index_ICOBI": [0.48]}, "adsorbate N (which had bonds to 2 C and 1 Ta) to surface Ru": {"ang": [2.18, 2.24], "bond_index_ICOBI": [0.42, 0.38]}, "adsorbate H (which had bonds to 1 C) to surface Ru": {"ang": [1.99, 2.01], "bond_index_ICOBI": [0.07, 0.06]}}, "height_of_its_lowest_N_over_the_outermost_Ru_ang": 2.23, "its_most_changed_bonds_free_and_adsorbed_ang": {"Ta–N": [[1.984, 2.315], [2.0, 2.304], [1.782, 1.933], [2.015, 2.028]], "C–N": [[1.434, 1.478], [1.457, 1.479], [1.461, 1.475], [1.46, 1.472]], "C–H": [[1.091, 1.121], [1.092, 1.115], [1.099, 1.078], [1.101, 1.121]]}, "largest_move_in_the_slab_but_for_H_ang": {"Ru": 0.18}, "shortest_distance_to_its_periodic_images_ang": 3.22}, "parts_of_the_energy_eV": {"straining_the_slab": 0.47, "straining_the_adsorbate": 5.97, "between_its_periodic_images_without_the_slab": -0.05, "joining_the_two_in_those_shapes": -9.96}, "rVV10's_term_within_the_whole_eV": -2.23, "bader_charges_e": {"net_on_the_adsorbate's_atoms": -0.28, "at_its_closest_bonds_before_and_after": {"adsorbate Ta (which had bonds to 4 N)": [2.5, 2.17], "adsorbate N (which had bonds to 1 C and 1 Ta)": [-1.32, -1.19], "adsorbate N (which had bonds to 2 C and 1 Ta)": [-1.25, -1.13], "adsorbate H (which had bonds to 1 C)": [-0.02, -0.04]}}, "dipole_of_the_free_adsorbate_debye": 1.63, "work_function_clean_and_covered_eV": [5.15, 3.34], "d_band_centre_of_the_clean_site_from_the_fermi_level_eV": {"Ru": -1.58}, "other_relaxed_structures": [{"binding": "3 of its N are each bonded to 1 Ru of the surface; 2 of its H are each bonded to 1 Ru of the surface.", "closest_bonds": ["adsorbate N (which had bonds to 2 C and 1 Ta) to surface Ru, 2.21 Å", "adsorbate N (which had bonds to 2 C and 1 Ta) to surface Ru, 2.23 Å"], "energy_from_the_same_zero_eV": -3.3}], "structure": {"about": "In Å, from the slab's nearest atom, with z along the outward normal.", "cell_ang": [[13.485, 0.0, 0.0], [-6.743, 11.678, 0.0], [0.0, 0.0, 30.0]], "adsorbate": ["Ta 4.57 1.49 2.26", "C 7.95 -0.93 2.84", "C 6.42 -1.00 3.13", "C 6.02 -2.47 3.02", "C 6.18 -0.62 4.61", "N 5.65 -0.11 2.24", "H 8.30 -1.86 2.37", "H 8.54 -0.77 3.74", "H 8.20 -0.10 2.16", "H 6.75 -3.10 3.55", "H 6.00 -2.82 1.97", "H 5.03 -2.68 3.43", "H 5.12 -0.60 4.84", "H 6.62 0.34 4.87", "H 6.65 -1.37 5.25", "C 9.03 2.46 2.88", "C 7.57 2.26 3.24", "N 6.52 2.75 2.32", "C 6.23 4.15 2.68", "C 7.38 5.12 2.86", "H 9.31 3.49 2.64", "H 9.30 1.79 2.03", "H 9.67 2.11 3.70", "H 7.39 2.72 4.23", "H 7.41 1.20 3.38", "H 5.67 4.15 3.62", "H 5.46 4.57 1.98", "H 8.12 5.14 2.03", "H 7.95 4.91 3.76", "H 6.98 6.14 2.92", "C 0.13 0.34 2.73", "C 1.53 0.93 2.85", "N 2.68 0.18 2.29", "C 2.91 -1.09 3.00", "C 1.79 -2.11 3.15", "H -0.19 -0.21 3.61", "H 0.05 -0.45 1.94", "H -0.60 1.13 2.54", "H 1.74 1.14 3.91", "H 1.52 1.91 2.35", "H 3.73 -1.56 2.48", "H 3.27 -0.86 4.02", "H 1.23 -2.29 2.21", "H 2.23 -3.07 3.43", "H 1.05 -1.84 3.91", "C 3.45 1.86 6.09", "C 4.39 2.48 5.07", "N 3.83 2.67 3.74", "C 2.78 3.69 3.67", "C 3.18 5.11 4.08", "H 3.94 1.76 7.06", "H 3.13 0.86 5.77", "H 2.55 2.47 6.24", "H 5.28 1.84 4.98", "H 4.77 3.44 5.47", "H 2.43 3.74 2.63", "H 1.91 3.39 4.27", "H 2.29 5.74 4.02", "H 3.55 5.16 5.11", "H 3.92 5.53 3.41"], "nearest_atoms_of_the_slab": ["Ru 0.00 0.00 0.00", "Ru 5.39 4.69 -0.02", "Ru 9.49 2.33 0.01", "Ru 8.13 4.70 -0.02", "Ru 5.51 -0.09 0.13", "Ru 8.15 -0.04 -0.01", "Ru 2.71 0.01 0.12", "Ru 6.79 -2.40 -0.03", "Ru 1.38 -2.38 -0.01", "Ru 6.76 2.40 0.12", "Ru 1.37 2.36 -0.03", "Ru 4.05 2.36 -0.01", "Ru 4.05 -2.36 -0.02", "Ru 9.49 -2.36 -0.02", "Ru 5.41 -4.71 -0.02", "Ru 2.71 4.66 -0.01", "Ru -1.33 2.35 -0.02", "Ru -1.34 -2.36 -0.01", "Ru 6.75 7.03 -0.02", "Ru 9.49 7.01 -0.02", "Ru 10.82 -0.02 -0.02", "Ru 10.83 4.68 -0.01", "Ru 4.07 7.01 -0.01", "Ru 8.13 -4.70 -0.01", "Ru 0.03 4.66 -0.01"]}}, "as_the_other_functionals_relaxed_it": {"rev-vdW-DF2": {"lattice_longer_by_percent": 0.5, "bond_from_its_Ta_to_Ru_ang": 2.51}, "vdW-DF2": {"lattice_longer_by_percent": 3.6, "binding": "Its Ta is bonded to 1 Ru of the surface; 3 of its N are each bonded to 1 Ru of the surface.", "bond_from_its_Ta_to_Ru_ang": 2.61}}, "orbital_levels_from_the_vacuum_eV": {"about": "An empty level within 1.2 eV of the vacuum is left out.", "r²SCAN+rVV10": {"free_adsorbate": {"highest_filled": -4.75}}}, "runs_below": "They are those on the slab with its adsorbate, and any that ran out of memory. The references' had like inputs, and are left out with their warnings. The first steps were stopped after six on purpose, which the DFT code can call a failure.", "run_times": ["relaxations with a learned potential, and not DFT (160 atoms): 53 s on one shared H100.", "search for poses with the learned potential PET-MAD-S 1.6.0 and D3 (160 atoms): 2,138 s on 16 vCPUs (Intel Xeon).", "run in the DFT code that needed more memory, 9 runs: 37 to 384 s each on 8 vCPUs (AMD EPYC, Intel Xeon).", "r²SCAN+rVV10 first steps from several poses in the DFT code, 3 runs (160 atoms): 1,048 to 2,255 s each on 16 vCPUs (AMD EPYC).", "r²SCAN+rVV10 relaxation, 2 runs (160 atoms): 553 to 882 s each on 16 vCPUs (AMD EPYC).", "run in the DFT code that needed more memory: 759 s on 16 vCPUs (AMD EPYC).", "r²SCAN+rVV10 single point (160 atoms): 1,663 s on 32 vCPUs (Intel Xeon).", "r²SCAN+rVV10 single point (160 atoms): 1,098 s on 16 vCPUs (AMD EPYC).", "rev-vdW-DF2 relaxation (160 atoms): 305 s on 16 vCPUs (AMD EPYC).", "rev-vdW-DF2 single point (160 atoms): 88 s on 32 vCPUs (AMD EPYC).", "vdW-DF2 relaxation (160 atoms): 1,162 s on 16 vCPUs (AMD EPYC).", "vdW-DF2 single point (160 atoms): 117 s on 32 vCPUs (AMD EPYC)."]}